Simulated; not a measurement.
{"formula": "Zr(PO4)F", "space_group": "C2/c", "property": "Seebeck coefficient against doping and temperature", "of": {"carriers": "holes"}, "method": {"name": "Boltzmann equation at a constant relaxation time, on HSE06's bands with spin–orbit coupling, as our own script fitted them to its levels and r²SCAN's", "program": "The DFT code and BoltzTraP2 26.3.1", "known_error": "In our only tests with gaps over 1 eV in r²SCAN, on three oxides and TiCoSb, whose gaps reach 2.2 eV, it fell short of all 14 measured coefficients, typically by a third."}, "notes": ["BoltzTraP2 interpolated the bands from 232 k-points that symmetry leaves distinct, and misses further points near the edges by about 2 meV.", "Each mass is that of one parabolic band with as many holes and the same conductivity or Seebeck coefficient.", "The values without an axis are for grains of all orientations side by side. In so low a symmetry the axes are the conductivity's principal ones, which are found anew at each doping and temperature.", "While one sign of carrier conducts, the coefficient depends on how the relaxation time changes with energy, and not on its length. The second set of values has scattering in proportion to the density of states, which in doped crystals missed measurements by more, nearly always falling short, and sometimes had the wrong sign.", "Doping only moves the Fermi level in the static crystal's bands, which is crude at 10²¹ per cm³. Phonon drag and polarons are left out, and whether the crystal can be so doped or so heated isn't calculated.", "The remaining notes are on the crystal's structure and ground state.", "The gap in r²SCAN is typically 20 to 30% too narrow, by our tests."], "caution": "Some of these results are doubtful; see the notes after them.", "values": {"net_doping_per_cm3": [1e+18, 1e+19, 1e+20, 1e+21], "seebeck_coefficient_microvolt_per_K": {"300 K": [782, 584, 385, 186], "600 K": [836, 638, 439, 241], "900 K": [873, 674, 476, 278]}, "seebeck_coefficient_with_scattering_by_density_of_states_microvolt_per_K": {"300 K": [767, 568, 372, 183], "600 K": [826, 628, 430, 231], "900 K": [858, 660, 461, 262]}, "seebeck_coefficient_by_axis_microvolt_per_K": {"best conducting": {"300 K": [786, 588, 389, 189], "600 K": [835, 636, 438, 239], "900 K": [869, 671, 473, 275]}, "second": {"300 K": [779, 581, 383, 185], "600 K": [834, 635, 437, 238], "900 K": [868, 670, 472, 274]}, "third": {"300 K": [775, 577, 379, 181], "600 K": [846, 648, 450, 254], "900 K": [893, 695, 497, 300]}}, "conductivity_over_relaxation_time_1e18_per_ohm_m_s": {"300 K": [0.005, 0.05, 0.5, 4.8], "600 K": [0.0042, 0.042, 0.42, 4.1], "900 K": [0.0036, 0.036, 0.36, 3.5]}, "conductivity_over_relaxation_time_by_axis_1e18_per_ohm_m_s": {"best conducting": {"300 K": [0.0074, 0.074, 0.74, 7.3], "600 K": [0.0063, 0.063, 0.63, 6.1], "900 K": [0.0054, 0.054, 0.54, 5.2]}, "second": {"300 K": [0.0056, 0.056, 0.55, 5.3], "600 K": [0.0046, 0.046, 0.46, 4.4], "900 K": [0.0039, 0.039, 0.39, 3.8]}, "third": {"300 K": [0.0021, 0.021, 0.21, 1.9], "600 K": [0.0018, 0.018, 0.17, 1.7], "900 K": [0.0016, 0.016, 0.16, 1.6]}}, "fermi_level_below_the_valence_band_top_eV": {"300 K": [-0.18, -0.12, -0.06, 0.01], "600 K": [-0.4, -0.28, -0.16, -0.04], "900 K": [-0.64, -0.46, -0.28, -0.1]}, "conductivity_mass_in_electron_masses": {"300 K": [5.6, 5.6, 5.6, 5.8], "600 K": [6.7, 6.7, 6.7, 6.9], "900 K": [7.7, 7.7, 7.8, 8.0]}, "seebeck_mass_in_electron_masses": {"300 K": [9.3, 9.3, 9.3, 8.5], "600 K": [7.1, 7.1, 7.1, 6.8], "900 K": [6.3, 6.3, 6.3, 6.1]}, "highest_power_factor_over_relaxation_time_1e10_W_per_m_K2_s": {"300 K": 17, "600 K": 24, "900 K": 27}, "doping_at_that_power_factor_per_cm3": {"300 K": 1e+21, "600 K": 1e+21, "900 K": 1e+21}, "seebeck_coefficient_at_that_power_factor_microvolt_per_K": {"300 K": 186, "600 K": 241, "900 K": 278}, "gap_of_these_bands_eV": 6.13}, "structure": {"cell": {"a": 7.717, "b": 7.373, "c": 7.715, "beta": 117.81}, "sites": [["Zr", "4c", 0.25, 0.25, 0], ["P", "4e", 0, 0.1303, 0.25], ["O", "8f", 0.0978, 0.2494, 0.1585], ["O", "8f", 0.1553, 0.0084, 0.408], ["F", "4e", 0, 0.6632, 0.25]], "relaxed_in": "r²SCAN", "starting_structure": "a guess, made by putting other elements into another crystal's structure, and relaxing or resizing it with learned potentials"}, "ground_state": {"method": "r²SCAN", "program": "dft", "energy_above_hull_meV_per_atom": 7, "magnetic_order": "none"}, "notes_on_the_results": {"notes": ["The holes are so heavy that they may hop rather than move in bands, which the calculation assumes.", "The bands are r²SCAN's, corrected by a fit to HSE06's own levels at 41 k-points. Near the edges the fit misses a point that is left out of it by about 3 meV, on average.", "The bands have a gap of 6.13 eV, against a gap of 4.92 eV in r²SCAN with spin–orbit coupling.", "Within 0.3 eV of their top, the valence bands have maxima at Γ (one valley), at the zone-boundary point k = (0, 0, 0.5) (one valley, 0.04 eV lower), at the zone-boundary point k = (0.5, 0.5, −0.5) (2 valleys, 0.14 eV lower), at the zone-boundary point k = (0.5, 0.5, −0.5) (2 valleys, 0.21 eV lower) and further off at other points. Here k is in the reciprocal axes of the conventional cell. Valleys with a barrier of under 15 meV between them count as one.", "The highest power factor is sought among the dopings of 10¹⁷ to 10²¹ per cm³ that give the coefficient the carriers' own sign, and leave the Fermi level within 0.5 eV of the gap. At 300, 600 and 900 K it is still rising at one of those limits."]}, "run_times": {"this_property": ["r²SCAN+SOC single point with band energies, 4 runs (14 atoms, 45 k-points): from 9 s (bands at 10 k-points) to 29 s (bands at 101 k-points) on 16 vCPUs (AMD EPYC), summing to 87 s.", "Gaussian-process model of a hybrid's correction to the bands, 3 runs: 1 to 2 s each on 4 vCPUs (AMD EPYC), summing to 5 s.", "HSE06+SOC single point with band energies, 2 runs (14 atoms, 3×3×3 k-mesh, light settings): 61 s (bands at 13 k-points) and 71 s (bands at 18 k-points) on 16 vCPUs (AMD EPYC).", "BoltzTraP2, band interpolation and Boltzmann transport (14 atoms, 12 bands, 232 irreducible k-points): 6 s on 4 vCPUs (AMD EPYC).", "BoltzTraP2, band interpolation and search for valleys (14 atoms, 12 bands, 232 irreducible k-points): 2 s on 4 vCPUs (AMD EPYC).", "Together these used 59 vCPU-minutes."]}}